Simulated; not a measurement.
{"material": "amorphous HfSiO₄", "defect": "Al in place of Si", "method": "These results are calculated by density functional theory, in the hybrid HSE06 unless a key names another functional. The film is modelled by 6 periodic cells, with no surface, which were chosen from 8 for a low energy, a wide gap and few dangling bonds. First the learned potential PET-MAD-S 1.6 quenched them from the melt at about 70 K/ps, with springs to keep hot anions from pairing. r²SCAN then aged each by keeping whichever of over 100 local disturbances lowered it, and r²SCAN+rVV10 relaxed it to zero stress. Plain r²SCAN then relaxed its atoms once more. Each site is a random Si atom of a cell. The film only relaxes about the defect, and isn't melted or annealed with it, so an impurity that was there during growth may be bonded otherwise. Our plane-wave PAW DFT code relaxed each charge at fixed volume and spin, first in r²SCAN (500 eV) from distorted starts and from the neighbouring charges' structures, and then in HSE06 (450 eV) from the best of those, at Γ. Spin–orbit coupling and zero-point motion are left out. Charged cells have Kumagai and Oba's correction, and vertical levels that of Gake et al., both in our own code, with the film's dielectric constants from perturbation theory in r²SCAN, at Γ in one to three of its cells.", "known_error": "In our tests, mostly on vacancies, H and main-group guests in oxides and nitrides, a site's thermodynamic level in HSE06 moved by 0.05 eV in VASP at the same structures (root mean square), by 0.2 in a cell four times as large, and by 0.2 with 60% more starts, which moved a mean of six sites by 0.1. Most hardly moved, and a few by 1 eV or more. Those starts moved HSE06's vertical levels by 0.4 eV, and formation energies in both HSE06 and r²SCAN by 0.2, apart from two sites in Si₃N₄. Where we compared them, HSE06's gaps of such cells lay from about 1.5 eV under measured ones (SiO₂ and AlN) to about 1 over (Nb₂O₅), so whether a level near an edge is in a real film's gap isn't settled.", "check_against_measurements": "In HSE06, eleven vertical levels in amorphous oxides were 0.9 eV from measured absorption, photoemission and detrapping energies (root mean square), which misses our bar of 0.6, though an absorption also has the attraction that these leave out. The error in a change was 1.2 eV, against 2.1 for predicting none. HSE06's thermodynamic levels in two silicate glasses failed against redox potentials in melts: under 80% of pairs were in order, and changes were worse than predicting none. A melt compensates each charge and these cells don't, and the errors follow the defect's charge, by about 1 eV for each unit.", "definitions": "A level is the Fermi level at which two relaxed charges are equal in energy, whatever barrier lies between them. A vertical level keeps the atoms of its first charge, and has no attraction between electron and hole. Each method's edges are its own highest filled and lowest empty levels of the same cell with nothing added. They can be tail states, and they and the film's own traps can lie on the miscoordinated atoms that a fast quench leaves. U is the level at which a charge gains an electron less that at which it loses one. It is given only at sites where every carrier is on or beside the defect, and the spin on the Al changes in both steps with no bond between anions made or broken, so its mean needn't be the difference of the mean levels. A carrier counts as spread if under about half of it lies in a sphere of 15 atoms' volume. So small a cell can't hold a shallow, hydrogen-like state. A state with no unpaired electron is spin-restricted. Each method has its own state of each charge, which is the lowest that it found, except that one with a spread carrier has to be 0.7 eV lower to count, and one with a carrier trapped elsewhere 0.5 eV. Charges that weren't tried can be lower, as the film itself can trap further carriers. A bond is any contact within 0.45 Å of the covalent radii's sum that no third atom bridges at over 80°. Formation energies have the Fermi level at the method's own valence edge, and exchange atoms with fcc Al and Si. They leave out what the glass itself gained, where undoing the defect shows a gain. If the Al held all the change, its formal valence would be the charge plus 4. An atom's spin or share is that in its Voronoi cell.", "charges_tried": ["0", "−1"], "site": "6 of 6", "place_angstrom": [6.41, 0.03, 7.99], "bonds_of_the_Si_that_was_there_in_r2scan": "O at 1.59, O at 1.59, O at 1.62, O at 1.67 Å", "the_host_cells_atoms_by_number_of_bonds_in_r2scan": {"Hf": {"5": 3, "6": 12, "7": 3}, "O": {"2": 36, "3": 36}, "Si": {"4": 18}}, "structure_before_relaxing_made_from_the_r2scan_host": {"lattice_angstrom": [[11.503, -0.005, 0.246], [-0.005, 11.708, -0.087], [0.246, -0.087, 11.244]], "positions_angstrom": {"Hf1": [4.73, 9.12, 5.4], "Hf2": [11.22, 11.03, 1.56], "Hf3": [3.26, 10.63, 8.06], "Hf4": [6.1, 2.56, 10.02], "Hf5": [11.15, 4.14, 5.41], "Hf6": [0.31, 0.24, 9.45], "Hf7": [7.0, 9.18, 3.42], "Hf8": [7.96, 3.81, 1.02], "Hf9": [5.01, 0.48, 4.88], "Hf10": [8.44, 10.36, 5.98], "Hf11": [10.75, 2.57, 1.66], "Hf12": [3.76, 6.9, 3.51], "Hf13": [0.2, 5.58, 2.58], "Hf14": [6.19, 4.19, 4.73], "Hf15": [1.15, 3.53, 7.86], "Hf16": [9.31, 4.44, 9.1], "Hf17": [8.78, 1.14, 3.91], "Hf18": [2.84, 3.65, 4.81], "O19": [5.08, 11.12, 8.54], "O20": [7.39, 2.62, 5.31], "O21": [8.07, 10.08, 10.47], "O22": [9.92, 3.2, 11.4], "O23": [4.56, 1.51, 2.3], "O24": [4.51, 2.45, 4.93], "O25": [8.38, 10.76, 4.04], "O26": [1.13, 10.72, 4.95], "O27": [1.14, 11.14, 7.56], "O28": [5.47, 7.88, 3.83], "O29": [8.85, 7.53, 6.06], "O30": [4.18, 7.17, 1.52], "O31": [2.45, 2.82, 10.64], "O32": [10.13, 10.99, 9.15], "O33": [10.37, 10.15, 6.42], "O34": [10.85, 6.95, 7.58], "O35": [1.98, 6.53, 2.33], "O36": [0.61, 4.25, 0.92], "O37": [5.68, 4.45, 6.58], "O38": [0.27, 2.0, 8.65], "O39": [9.81, 2.66, 5.28], "O40": [4.0, 8.75, 7.37], "O41": [4.64, 1.43, 10.72], "O42": [2.02, 6.72, 7.61], "O43": [6.63, 2.12, 0.71], "O44": [2.31, 2.56, 3.18], "O45": [0.53, 8.11, 9.31], "O46": [8.84, 2.58, 2.45], "O47": [6.76, 9.24, 5.72], "O48": [8.51, 5.93, 8.13], "O49": [2.34, 0.88, 1.07], "O50": [6.34, 3.58, 2.67], "O51": [1.36, 5.11, 4.4], "O52": [9.48, 10.23, 1.32], "O53": [10.56, 0.79, 2.93], "O54": [6.78, 1.02, 3.3], "O55": [6.97, 9.44, 1.51], "O56": [10.72, 6.71, 1.57], "O57": [3.85, 10.98, 6.02], "O58": [3.78, 7.14, 5.62], "O59": [7.65, 5.52, 4.67], "O60": [10.01, 5.72, 10.44], "O61": [7.64, 3.94, 10.27], "O62": [2.98, 5.41, 11.24], "O63": [4.44, 6.16, 8.07], "O64": [8.8, 0.68, 6.1], "O65": [1.87, 8.01, 0.22], "O66": [6.29, 0.24, 6.39], "O67": [1.07, 8.8, 6.71], "O68": [2.98, 0.01, 3.55], "O69": [2.47, 0.39, 9.62], "O70": [3.12, 4.03, 7.05], "O71": [11.27, 0.98, 0.4], "O72": [0.74, 10.19, 10.8], "O73": [3.01, 9.03, 3.99], "O74": [6.84, 1.36, 8.74], "O75": [4.89, 3.74, 9.03], "O76": [7.73, 10.74, 7.99], "O77": [4.26, 5.01, 4.05], "O78": [1.16, 2.95, 5.82], "O79": [8.34, 5.67, 1.42], "O80": [8.46, 7.83, 3.58], "O81": [10.28, 5.95, 4.47], "O82": [1.17, 4.69, 9.47], "O83": [10.96, 4.36, 7.49], "O84": [5.42, 10.47, 3.91], "O85": [8.8, 7.98, 0.19], "O86": [8.98, 8.61, 8.41], "O87": [11.08, 3.72, 3.33], "O88": [8.7, 2.96, 7.78], "O89": [1.09, 10.15, 2.43], "O90": [2.82, 9.36, 9.46], "Si91": [2.98, 1.28, 2.51], "Si92": [8.6, 2.3, 6.36], "Si93": [3.53, 7.18, 7.22], "Si94": [1.56, 8.88, 10.3], "Si95": [0.46, 10.25, 6.33], "Si96": [6.07, 2.03, 2.23], "Si97": [2.75, 6.85, 0.89], "Si98": [9.26, 7.24, 7.6], "Si99": [3.07, 1.34, 10.81], "Si100": [0.71, 7.64, 7.78], "Si101": [1.84, 4.31, 10.87], "Si102": [9.43, 6.55, 0.59], "Si103": [4.55, 4.57, 7.71], "Si104": [8.79, 6.67, 4.64], "Si105": [8.82, 10.08, 9.07], "Si106": [8.27, 9.43, 0.6], "Si107": [2.06, 10.32, 3.7], "Al108": [6.41, 0.03, 7.99]}}, "gap_in_hse06_ev": 5.85, "gap_in_r2scan_ev": 4.68, "levels": [{"charges": "0/−1", "above_valence_edge_in_hse06_ev": 1.11, "below_conduction_edge_in_hse06_ev": 4.74, "above_valence_edge_in_r2scan_ev": 0.48, "notes_on_hse06": ["Here a carrier lies mainly on the film's atoms beyond the defect's first neighbours at charge 0, in a trap that the film has anyway or that the defect made."]}], "states_in_hse06": [{"charge": "0", "unpaired_electrons": 1, "carriers": "some trapped elsewhere in the film", "lowest_of_the_charges_tried_at_fermi_levels": "below 1.11 eV", "formation_energy_in_r2scan_ev": 1.9, "bonds_of_the_added_Al": "O at 1.69, O at 1.69, O at 1.76, O at 1.78 Å", "atoms_with_most_spin": [{"atom": "O60", "spin": 0.53, "from_the_added_atom_angstrom": 7.2, "bonds": "Si at 1.66, Hf at 2.10 Å"}, {"atom": "O48", "spin": 0.43, "from_the_added_atom_angstrom": 6.3, "bonds": "Si at 1.63, Hf at 2.10 Å"}], "other_minima": [{"uncorrected_energy_over_this_in_hse06_ev": 0.39, "unpaired_electrons": 1}, {"uncorrected_energy_over_this_in_hse06_ev": 0.64, "unpaired_electrons": 1}], "unpaired_electrons_tried_in_either_method": [1], "starts": {"HSE06": 3, "r²SCAN": 9}, "largest_force_ev_per_angstrom": 0.036, "relaxed_positions_of_atoms_that_moved_over_0.15_angstrom": {"Hf3": [3.15, 10.7, 7.94], "Hf10": [8.32, 10.49, 6.01], "Hf15": [1.22, 3.45, 7.95], "Hf16": [9.7, 3.99, 9.33], "O19": [4.83, 11.32, 8.5], "O27": [0.98, 11.39, 7.46], "O29": [8.69, 6.97, 6.33], "O31": [2.39, 2.95, 10.33], "O38": [-0.1, 2.18, 8.82], "O41": [4.57, 1.57, 10.68], "O48": [8.86, 5.79, 8.65], "O49": [2.27, 1.15, 1.0], "O55": [6.98, 9.25, 1.54], "O56": [10.63, 6.53, 1.59], "O59": [7.67, 5.39, 4.5], "O61": [7.81, 3.78, 10.27], "O62": [2.86, 5.52, 11.14], "O66": [6.44, 0.08, 6.23], "O67": [1.08, 9.0, 6.9], "O68": [2.86, -0.04, 3.39], "O69": [2.32, 0.53, 9.56], "O75": [5.01, 3.9, 9.05], "O79": [8.18, 5.69, 1.3], "O80": [8.55, 7.82, 3.85], "O82": [0.93, 4.74, 9.48], "O83": [11.11, 4.35, 7.52], "O86": [9.01, 8.48, 8.51], "O90": [2.73, 9.47, 9.4], "Si98": [9.35, 7.08, 7.79], "Si99": [3.01, 1.47, 10.71], "Si104": [8.8, 6.52, 4.76]}}, {"charge": "−1", "unpaired_electrons": 0, "lowest_of_the_charges_tried_at_fermi_levels": "above 1.11 eV", "formation_energy_in_r2scan_ev": 2.37, "correction_included_in_hse06_ev": 0.18, "bonds_of_the_added_Al": "O at 1.69, O at 1.69, O at 1.76, O at 1.77 Å", "unpaired_electrons_tried_in_either_method": [0], "starts": {"HSE06": 1, "r²SCAN": 7}, "largest_force_ev_per_angstrom": 0.043, "relaxed_positions_of_atoms_that_moved_over_0.15_angstrom": {"Hf10": [8.33, 10.49, 6.02], "Hf16": [9.31, 4.35, 9.24], "O19": [4.95, 11.21, 8.58], "O29": [8.82, 7.35, 6.12], "O32": [10.2, 10.87, 9.2], "O66": [6.45, 0.12, 6.27], "O74": [6.83, 1.55, 8.73]}}]}